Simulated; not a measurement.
{"formula": "Mg3HgO4", "space_group": "Cmmm", "property": "shifts of the vibrations at Γ with pressure", "method": {"name": "harmonic modes at Γ, from force constants by perturbation theory in r²SCAN, in cells with 2% less and more volume, with the shape and atoms relaxed", "program": "The DFT code, with our own scripts for the modes and their slopes", "known_error": "In our tests on 14 insulators without moments, half of 62 measured slopes, all under 10 cm⁻¹ per GPa, were met within 0.4, and nine in ten within 1.1."}, "notes": ["A Grüneisen parameter is −d ln ν/d ln V, and a slope is that times the frequency over the bulk modulus, both at zero pressure and 0 K.", "In our tests, two codes' Grüneisen parameters differed by up to 0.15 for lines above 170 cm⁻¹, and mostly by up to 0.4 for those from 90 to 150, and none under 90 was compared. For a line near 90 cm⁻¹ that pressure softens fast, they were −5.9 and −4.4.", "Polar modes are taken at their transverse frequencies.", "The values leave out spin–orbit coupling.", "The remaining notes are on the crystal's structure and ground state.", "The gap in r²SCAN is typically 20 to 30% too narrow, by our tests."], "structure": {"cell": {"a": 6.297, "b": 8.805, "c": 3.1}, "sites": [["Mg", "2a", 0, 0, 0], ["Mg", "4f", 0.25, 0.25, 0.5], ["Hg", "2b", 0.5, 0, 0], ["O", "4h", 0.2184, 0, 0.5], ["O", "4i", 0, 0.2371, 0]], "relaxed_in": "r²SCAN", "starting_structure": "a guess, made by putting other elements into a known structure and scaling its cell"}, "values": {"highest_mode_slope_cm-1_per_GPa": 5.0, "highest_mode_gruneisen_parameter": 1.33, "least_gruneisen_parameter_of_modes_from_50_cm-1": 1.12, "modes": [{"frequency_cm-1": 100, "symmetry": "B1u", "allowed_in": "infrared", "gruneisen_parameter": 1.7, "slope_cm-1_per_GPa": 1.1, "kinetic_energy_and_motion": "Hg 40%, O 33%, Mg 27%"}, {"frequency_cm-1": 135, "symmetry": "B3u", "allowed_in": "infrared", "gruneisen_parameter": 1.5, "slope_cm-1_per_GPa": 1.3, "kinetic_energy_and_motion": "Mg 41%, Hg 33%, O 26%"}, {"frequency_cm-1": 144, "symmetry": "B2u", "allowed_in": "infrared", "gruneisen_parameter": 1.8, "slope_cm-1_per_GPa": 1.7, "kinetic_energy_and_motion": "Hg 34%, O 34%, Mg 32%"}, {"frequency_cm-1": 187, "symmetry": "B1g", "allowed_in": "Raman", "gruneisen_parameter": 3.34, "slope_cm-1_per_GPa": 4.1, "kinetic_energy_and_motion": "O 100%; stretches Mg–O"}, {"frequency_cm-1": 192, "symmetry": "Au", "allowed_in": "neither Raman nor infrared", "gruneisen_parameter": 2.85, "slope_cm-1_per_GPa": 3.6, "kinetic_energy_and_motion": "Mg 100%"}, {"frequency_cm-1": 227, "symmetry": "B3g", "allowed_in": "Raman", "gruneisen_parameter": 2.96, "slope_cm-1_per_GPa": 4.4, "kinetic_energy_and_motion": "O 100%; stretches Mg–O"}, {"frequency_cm-1": 234, "symmetry": "B3u", "allowed_in": "infrared", "gruneisen_parameter": 2.24, "slope_cm-1_per_GPa": 3.4, "kinetic_energy_and_motion": "Mg 63%, O 36%"}, {"frequency_cm-1": 239, "symmetry": "B3u", "allowed_in": "infrared", "gruneisen_parameter": 3.6, "slope_cm-1_per_GPa": 5.6, "kinetic_energy_and_motion": "Mg 73%, O 27%; stretches Mg–O"}, {"frequency_cm-1": 239, "symmetry": "B1u", "allowed_in": "infrared", "gruneisen_parameter": 3.13, "slope_cm-1_per_GPa": 4.9, "kinetic_energy_and_motion": "Mg 78%, O 22%; stretches Mg–O"}, {"frequency_cm-1": 249, "symmetry": "B2u", "allowed_in": "infrared", "gruneisen_parameter": 3.66, "slope_cm-1_per_GPa": 5.9, "kinetic_energy_and_motion": "Mg 55%, O 44%; stretches Mg–O"}, {"frequency_cm-1": 282, "symmetry": "B1u", "allowed_in": "infrared", "gruneisen_parameter": 1.64, "slope_cm-1_per_GPa": 3.0, "kinetic_energy_and_motion": "O 56%, Mg 43%"}, {"frequency_cm-1": 305, "symmetry": "B2g", "allowed_in": "Raman", "gruneisen_parameter": 2.63, "slope_cm-1_per_GPa": 5.2, "kinetic_energy_and_motion": "O 100%"}, {"frequency_cm-1": 323, "symmetry": "B2u", "allowed_in": "infrared", "gruneisen_parameter": 1.28, "slope_cm-1_per_GPa": 2.7, "kinetic_energy_and_motion": "Mg 91%"}, {"frequency_cm-1": 343, "symmetry": "Ag", "allowed_in": "Raman", "gruneisen_parameter": 2.45, "slope_cm-1_per_GPa": 5.5, "kinetic_energy_and_motion": "O 100%"}, {"frequency_cm-1": 407, "symmetry": "B3u", "allowed_in": "infrared", "gruneisen_parameter": 1.21, "slope_cm-1_per_GPa": 3.2, "kinetic_energy_and_motion": "O 52%, Mg 41%"}, {"frequency_cm-1": 430, "symmetry": "B1u", "allowed_in": "infrared", "gruneisen_parameter": 2.37, "slope_cm-1_per_GPa": 6.6, "kinetic_energy_and_motion": "O 70%, Mg 30%; stretches Mg–O"}, {"frequency_cm-1": 435, "symmetry": "B3u", "allowed_in": "infrared", "gruneisen_parameter": 1.97, "slope_cm-1_per_GPa": 5.6, "kinetic_energy_and_motion": "Mg 59%, O 41%; stretches Mg–O"}, {"frequency_cm-1": 444, "symmetry": "B2u", "allowed_in": "infrared", "gruneisen_parameter": 1.4, "slope_cm-1_per_GPa": 4.0, "kinetic_energy_and_motion": "Mg 93%"}, {"frequency_cm-1": 449, "symmetry": "B1g", "allowed_in": "Raman", "gruneisen_parameter": 1.12, "slope_cm-1_per_GPa": 3.3, "kinetic_energy_and_motion": "O 100%; stretches Mg–O"}, {"frequency_cm-1": 515, "symmetry": "B2u", "allowed_in": "infrared", "gruneisen_parameter": 1.24, "slope_cm-1_per_GPa": 4.2, "kinetic_energy_and_motion": "O 92%"}, {"frequency_cm-1": 579, "symmetry": "Ag", "allowed_in": "Raman", "gruneisen_parameter": 1.33, "slope_cm-1_per_GPa": 5.0, "kinetic_energy_and_motion": "O 100%"}], "bulk_modulus_GPa": 154, "percent_change_of_axes_for_1_percent_of_volume": {"a": 0.33, "b": 0.31, "c": 0.36}}, "ground_state": {"method": "r²SCAN", "program": "dft", "energy_above_hull_meV_per_atom": 171, "magnetic_order": "none"}, "notes_on_the_results": {"notes": ["A separate calculation of its harmonic spectrum, by frozen waves, found no imaginary mode at its own wavevectors."]}, "run_times": {"this_property": ["r²SCAN relaxation in a fixed cell, 6 runs (8 atoms, 432 k-points): from 4 s (1 step) to 7 s (3 steps) on 16 vCPUs (AMD EPYC), summing to 33 s.", "r²SCAN DFPT Γ-point phonons with their ground state, 3 runs (8 atoms, 180 k-points): 9 to 12 s each on 16 vCPUs, summing to 32 s.", "Together these used 17 vCPU-minutes."]}}